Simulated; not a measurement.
{"title": "H₂O replacing Br on (*Si)₂(*SiBr)SiBr, on Si(100)-(2×1), with one Br on each dimer atom", "sort": "exchange of an end group", "process": "chemical etching, by neutral molecules or atoms in a vacuum, with no ions, light or solvent", "equation": "(*Si)₂(*SiBr)SiBr + H₂O(g) → (*Si)₂(*SiBr)Si(OH) + HBr(g)", "notation": "A star marks an atom that is bound to the rest of the solid, a dot a dangling bond, and (g) one molecule or atom in the gas.", "surface": "Si(100)-(2×1), with one Br on each dimer atom.", "molecules": ["H₂O, water"], "series": [{"series": "A molecule breaks one of a surface atom's bonds (the proton's relay: none; the surface: Si(100)-(2×1), with one Br on each dimer atom; the site: 1; the bond: to Br; the atom's end groups: Br; the atom's bonds to the solid: 3)", "what_changes": "the etchant", "here": "H₂O"}, {"series": "A molecule breaks one of a surface atom's bonds (the etchant: H₂O; the surface: Si(100)-(2×1), with one Br on each dimer atom; the site: 1; the bond: to Br; the atom's end groups: Br; the atom's bonds to the solid: 3)", "what_changes": "the proton's relay", "here": "none"}, {"series": "A molecule breaks one of a surface atom's bonds (the etchant: H₂O; the proton's relay: none; the atom's end groups: Br; the atom's bonds to the solid: 3; the kind of bond: an end group's)", "what_changes": "the surface and its site", "here": "Si(100)-(2×1), with one Br on each dimer atom; site 1; (*Si)₂(*SiBr)SiBr; bond to Br"}, {"series": "A molecule breaks one of a surface atom's bonds (the etchant: H₂O; the proton's relay: none; the surface: Si(100)-(2×1), with one X on each dimer atom; the site: 1; the bond: to X; the atom's end groups: X; the atom's bonds to the solid: 3)", "what_changes": "the halogen X", "here": "Br"}], "method": {"slab": "The slab was cut from the bulk crystal, with 7 atomic layers and an H-capped back. The lowest 2 layers and their H are held. For this record DFT relaxed all but the 32 held atoms of the slab's 80 (Si₅₆H₁₆Br₈), in a periodic cell of 10.87 by 10.87 Å at 90° (1.18 nm²) that is 27.5 Å high. The cell's sides and the held atoms' places were set beforehand, with our DFT code, another plane-wave PAW code.", "dft": "Plane-wave PAW DFT in VASP 6.6.1, with a cutoff of 500 eV, a 2×2 mesh of k-points shifted from Γ by 0.5 and 0.5 of a step, Gaussian smearing of 0.01 eV and a dipole correction. Each gas is one molecule in a box, at the same cutoff. The PAW datasets are VASP's Br_GW, H_GW, O_GW_new and Si, whose projectors are applied in real space on slabs. Structures were converged on r²SCAN+rVV10's own forces, to 0.03 eV/Å unless a doubt says otherwise, by our optimiser, in which a learned potential only chooses the next point. Each energy is then a single point from a fresh start, with its total moment held at a whole number. Where a closed shell on a slab had orbitals that polarise easily, or a narrow gap, a start with opposed moments was tried too, and a triplet if that won, if the gap was narrow or, in r²SCAN+rVV10, if one atom had filled and empty levels close together. A molecule with a small gap was tried at other total moments. Other methods began from r²SCAN+rVV10's moments, and on a slab kept an open shell's total. The lowest state is given, and that search can miss a lower one. The values in HSE06-D3(BJ), rev-vdW-DF2 and RPBE are such single points on r²SCAN+rVV10's structures, and not those methods' own minima or saddles. RPBE has no dispersion term, so can put a state that dispersion binds, as it does a large adsorbed molecule, far too high. Short launches in RPBE start each run, seed its spins, and print the charges of r²SCAN+rVV10's orbitals, which they then hold still. Their energies and forces, of which VASP can warn, aren't used. HSE06's exact exchange is on VASP's coarser grid (PRECFOCK = Fast), which by an estimate puts about 1% of such cases off by 0.02 to 0.05 eV, or over 10% of a small value.", "search": "Paths were searched with the potential PET-MAD (PET-MAD-S 1.6, learned from r²SCAN without spin), with D3(BJ) added. From 1 choice of reacting atoms it relaxed 112 poses with the bonds half made, tried to climb from 17 of them to saddles, and drove the bonds from 10 other starts, and found 25 paths, repeats included. 7 of the lowest paths were then tried in DFT. The record gives one that runs downhill from the gas if there is one, and otherwise the lowest, preferring those without side reactions. Each saddle has a negative curvature in DFT, and was followed down on both sides. A lower path, or another reaction altogether, may exist. Any barrier between the gas and the path's start wasn't searched for in DFT. Beside those counts, a second search from 39 new starts, with another learned potential, offered DFT two further paths. The path that is given came from it. The lowest product was also sought by a second search, from new starts.", "clusters": "A value “on a cluster” is the slab's in HSE06-D3(BJ), plus the named method's less HSE06-D3(BJ)'s on H11BrOSi4, which is cut from each structure around the reacting atoms, with H on its 9 cut bonds. A gas is its own cluster. Those runs are PySCF's, all-electron and scalar-relativistic (X2C), with density fitting and no counterpoise correction. The functionals are in x2c-TZVPPall with added diffuse functions, and the VV10 and rVV10 terms are evaluated on densities that were converged without them. CCSD(T) is on restricted Hartree–Fock orbitals in x2c-TZVPPall, with a frozen core, and without the empty natural orbitals that MP2 and HSE06 hardly fill. MP2 adds those orbitals and the step to x2c-QZVPPall with diffuse functions, without extrapolating. Whatever the cluster leaves out, such as most of a molecule's binding by dispersion, stays the hybrid's. As a test of the cut, the change from r²SCAN+rVV10 to HSE06-D3(BJ) in the reaction energy differs by 0.10 eV between cluster and slab, or 98% of that value. In six steps of deposition, ωB97M-V's values on a cluster lay a mean 0.07 eV (6%) from its values on the whole slab in our DFT code, mostly binding more, and 0.19 eV (25%) for one adsorption.", "zero_point_terms": "They are harmonic, from the vibrations of 8 atoms at and around the reacting bonds, with all the others held. DFT's are from central differences of 0.03 Å, which soften the turning of an X–H, so that a free H₂'s or HF's reads up to about 200i cm⁻¹. "}, "known_errors": ["Where 17 saddles from the same search were set against experiments, mostly for small molecules on silicon and metals, r²SCAN+rVV10's energy from the gas was off by 0.38 eV on average (70% of their mean size), and too low in 16. Against seven measured activation energies of eliminations from silanes, halodisilanes and germanes in the gas, r²SCAN+rVV10 with zero-point terms was off by 0.18 eV on average (8%), and missed our mark on the changes between like reactions (0.28 eV off, or about 100% of their mean size). On those molecules ωB97M-V (7%) and CCSD(T) (5%) met our marks. The highest step of one atom's removal didn't predict the measured activation energies of eight whole etches of Si and SiO₂, and missed our mark. Three of those, all by halogens or their atoms, had a stage for which no path to a stable product was found, and the other five were off by 0.8 eV on average (about 80%). These checks, and any counts of repeated searches, are from calculations in our DFT code, another code. The quickest 26 of 28 steps that were searched afresh in both codes had the same sort of outcome, though in one a search found only a part of the path. Their r²SCAN+rVV10 barriers and other energies differed by a mean 0.018 eV (under 2%), and by at most 0.05 eV but for two reaction energies (0.13 and 0.28 eV), whose searches probably found different products. The other 2 weren't compared.", "In a random 44 steps with a whole barrier, a harder search from another seed moved that by a mean 0.04 eV (3%), and lowered no highest saddle by over 0.05 eV, but in two it found only a barrier 0.3 or 0.5 eV (5 or 48%) higher. Of eight with a partial or stray path, it lowered one by 1.05 eV (75% of those barriers' mean). Of 11 with no barrier, it gave a saddle in one. ", "Energies are electronic ones, extrapolated to no smearing, with no zero-point, thermal or entropy terms and no spin–orbit coupling. They hold for this slab and coverage, and the slab's size wasn't varied for this case."], "doubts": ["Some of these results are doubtful; see the notes after them."], "reacting_bonds": {"mechanism_searched": "The reacting Si atom gains OH, and the Br atom from which it parts gains H.", "site_and_mechanism": "directly", "bonds_to_form": ["Si49–O81", "Br73–H82"], "bonds_to_break": ["O81–H82", "Si49–Br73"]}, "outcome": "One saddle was found on the path.", "values": [{"quantity": "barrier, for a later part of the step", "definition": "The energy of the saddle less that of the adsorbed complex. The path itself starts 0.73 eV above the latter, and no barrier between those two was calculated.", "eV": {"r²SCAN+rVV10": 0.81, "CCSD(T) on a cluster": 0.85, "HSE06-D3(BJ)": 0.87, "rev-vdW-DF2": 0.8, "RPBE": 0.77, "ωB97M-V on a cluster": 0.88}, "agreement": "The slab's 3 methods with dispersion span 0.07 eV, or 9% of r²SCAN+rVV10's value.", "zero_point_term_to_add_eV": {"r²SCAN+rVV10": -0.07}}, {"quantity": "saddle's energy from the gas, for a later part of the step", "definition": "The energy of the saddle less that of the reactants apart. It's negative where the saddle lies below the gas's level.", "eV": {"r²SCAN+rVV10": 0.5, "CCSD(T) on a cluster": 0.62, "HSE06-D3(BJ)": 0.62, "rev-vdW-DF2": 0.53, "RPBE": 1.18, "ωB97M-V on a cluster": 0.6}, "agreement": "The slab's 3 methods with dispersion agree on the sign, and span 0.12 eV, or 24% of r²SCAN+rVV10's value. RPBE, without dispersion, has the same sign as r²SCAN+rVV10.", "zero_point_term_to_add_eV": {"r²SCAN+rVV10": -0.01}}, {"quantity": "reverse barrier, for a part of the step", "definition": "The energy of the saddle less that of the path's end.", "eV": {"r²SCAN+rVV10": 0.69, "CCSD(T) on a cluster": 0.71, "HSE06-D3(BJ)": 0.64, "rev-vdW-DF2": 0.65, "RPBE": 1.19, "ωB97M-V on a cluster": 0.69}, "agreement": "The slab's 3 methods with dispersion span 0.05 eV, or 7% of r²SCAN+rVV10's value.", "zero_point_term_to_add_eV": {"r²SCAN+rVV10": 0.01}}, {"quantity": "largest rise, for a part of the step", "definition": "Each method's own largest rise from one state to a later one, between the reactants and the products, among the states that it calculated. In r²SCAN+rVV10 it's from the adsorbed complex to the saddle.", "eV": {"r²SCAN+rVV10": 0.81, "CCSD(T) on a cluster": 0.85, "HSE06-D3(BJ)": 0.87, "rev-vdW-DF2": 0.8, "RPBE": 1.18, "ωB97M-V on a cluster": 0.88}, "agreement": "The slab's 3 methods with dispersion span 0.07 eV, or 9% of r²SCAN+rVV10's value.", "zero_point_term_to_add_eV": {"r²SCAN+rVV10": -0.07}}, {"quantity": "adsorption energy", "definition": "The energy of the adsorbed complex less that of the reactants apart. It's negative where the gas binds, before it reacts. Only places near the reacting sites were searched.", "eV": {"r²SCAN+rVV10": -0.31, "CCSD(T) on a cluster": -0.23, "HSE06-D3(BJ)": -0.25, "rev-vdW-DF2": -0.26, "RPBE": 0.41, "ωB97M-V on a cluster": -0.27}, "agreement": "The slab's 3 methods with dispersion agree on the sign, and span 0.06 eV, or 19% of r²SCAN+rVV10's value. RPBE, without dispersion, has the opposite sign to r²SCAN+rVV10.", "zero_point_term_to_add_eV": {"r²SCAN+rVV10": 0.05}}, {"quantity": "reaction energy", "definition": "The energy of the products apart less that of the reactants apart. It's negative where the step releases energy. The surface after was relaxed from this path's end, and may not be in its lowest form.", "eV": {"r²SCAN+rVV10": 0.1, "CCSD(T) on a cluster": 0.2, "HSE06-D3(BJ)": 0.3, "rev-vdW-DF2": 0.16, "RPBE": -0.02, "ωB97M-V on a cluster": 0.2}, "agreement": "The slab's 3 methods with dispersion agree on the sign, and span 0.20 eV.", "zero_point_term_to_add_eV": {"r²SCAN+rVV10": -0.07}}, {"quantity": "reaction energy before anything leaves", "definition": "The energy of the path's end less that of the reactants apart.", "eV": {"r²SCAN+rVV10": -0.18, "CCSD(T) on a cluster": -0.08, "HSE06-D3(BJ)": -0.02, "rev-vdW-DF2": -0.12, "RPBE": 0.0, "ωB97M-V on a cluster": -0.08}, "agreement": "The slab's 3 methods with dispersion agree on the sign, and span 0.16 eV, or 89% of r²SCAN+rVV10's value.", "zero_point_term_to_add_eV": {"r²SCAN+rVV10": -0.03}}, {"quantity": "desorption energy of what leaves", "definition": "The energy of the products apart less that of the path's end. It includes the surface's relaxation afterwards, and no barrier to it was searched for.", "eV": {"r²SCAN+rVV10": 0.29, "CCSD(T) on a cluster": 0.29, "HSE06-D3(BJ)": 0.32, "rev-vdW-DF2": 0.28, "RPBE": -0.02, "ωB97M-V on a cluster": 0.28}, "agreement": "The slab's 3 methods with dispersion agree on the sign, and span 0.04 eV, or 14% of r²SCAN+rVV10's value.", "zero_point_term_to_add_eV": {"r²SCAN+rVV10": -0.04}}], "notes": ["A separate search over sites and conformers found no product of this equation alone that lies more than 0.05 eV below this path's.", "The first search's path had its top at +0.50 eV from the reactants apart in r²SCAN+rVV10, and a saddle at which none of the step's bonds was clearly changing. So the search was repeated from another seed. That gave a path whose saddles and end reach +0.53 eV, and whose reaction energy, with any further reactions, is +0.10 eV. It was less sound or not clearly better, so this record gives the first. The first's reaction energy is +0.10 eV.", "No rate is given, since the barrier or the vibrations that were calculated don't support one."], "states": {"about": "All of these are r²SCAN+rVV10's, unless a key names another method. An atom's number is its place in the cell, and a bonded neighbour is any atom within about 1.3 times the sum of the covalent radii, which at a saddle can be a mere contact. Energies count from the surface before the step, with any arriving gas far away. An imaginary wavenumber is from DFT's curvature along a direction that the optimiser's model gave, so its size is roughly a lower limit. Stiff vibrations are the harmonic ones above 1300 cm⁻¹, of the atoms around the reacting bonds alone. A slab's gap and edges are those of the whole thin slab at its k-points, surface states and underside included, so they aren't the material's own. Those points omit Γ, so they can overstate even the slab's gap, and serve only to compare states. Where a molecule has no bound empty level, its LUMO is a state of its box. The dipole is the whole cell's, and is positive where its positive end is on top. Bader's charges are left out where their basins were doubtful, and on a slab with covalent bonds between like atoms, where their signs can mislead. Hirshfeld's are on another scale, and are usually several times smaller. ", "in_order": [{"state": "the surface before the step", "is": "a minimum", "lengths_Å": {"Si49–Br73": 2.22}, "bonded_neighbours_Å": {"Si49": "Br73 2.22, Si41 2.35, Si48 2.35, Si52 2.42", "Br73": "Si49 2.22"}, "hirshfeld_charges_e": {"Si49": 0.08, "Br73": -0.07}, "gap_eV": {"r²SCAN+rVV10": 1.48, "HSE06-D3(BJ)": 1.93}, "band_edges_from_the_vacuum_eV": {"r²SCAN+rVV10": {"highest_filled": -5.95, "lowest_empty": -4.47}, "HSE06-D3(BJ)": {"highest_filled": -6.26, "lowest_empty": -4.33}}, "dipole_e_Å": -0.5}, {"state": "the arriving gas", "is": "a molecule of H₂O", "lengths_Å": {"O81–H82": 0.96}, "stiff_vibrations_per_cm": [1629, 3778, 3882], "bonded_neighbours_Å": {"O81": "H82 0.96, H83 0.96", "H82": "O81 0.96"}, "hirshfeld_charges_e": {"O81": -0.31, "H82": 0.15}, "homo_lumo_gap_eV": {"r²SCAN+rVV10": 7.19, "HSE06-D3(BJ)": 7.95}}, {"state": "the adsorbed complex", "is": "a minimum off the path, the lowest that was found with the gas whole, which may lie at another site", "energy_eV": -0.31, "lengths_Å": {"O81–H82": 0.97, "O81–Si48": 2.74, "O81–Si45": 2.74}, "stiff_vibrations_per_cm": [1631, 3615, 3677], "bonded_neighbours_Å": {"Si45": "Si53 2.35, Si54 2.36, Si38 2.37, Si33 2.38", "Si48": "Si56 2.35, Si49 2.35, Si36 2.37, Si33 2.38", "O81": "H82 0.97, H83 0.97", "H82": "O81 0.97"}, "hirshfeld_charges_e": {"Si45": 0.01, "Si48": 0.01, "O81": -0.24, "H82": 0.1}, "gap_eV": {"r²SCAN+rVV10": 1.51, "HSE06-D3(BJ)": 1.95}, "dipole_e_Å": -0.38}, {"state": "the path's start", "is": "a minimum", "energy_eV": 0.42, "lengths_Å": {"Si49–O81": 1.77, "Br73–H82": 1.85, "O81–H82": 1.07, "Si49–Br73": 3.36}}, {"state": "the saddle", "is": "a saddle", "energy_eV": 0.5, "lengths_Å": {"Si49–O81": 1.67, "Br73–H82": 1.47, "O81–H82": 1.58, "Si49–Br73": 3.91}, "angles_deg": {"H82–O81–Si49": 116, "Br73–Si49–O81": 47, "O81–H82–Br73": 165, "Si49–Br73–H82": 31}, "stiff_vibrations_per_cm": [2033, 3566], "bonded_neighbours_Å": {"Si49": "O81 1.67, Si41 2.34, Si48 2.36, Si52 2.39", "Br73": "H82 1.47", "O81": "H83 0.97, Si49 1.67", "H82": "Br73 1.47"}, "hirshfeld_charges_e": {"Si49": 0.16, "Br73": -0.13, "O81": -0.24, "H82": 0.04}, "gap_eV": {"r²SCAN+rVV10": 1.5, "HSE06-D3(BJ)": 1.95}, "dipole_e_Å": -0.5}, {"state": "the path's end", "is": "a minimum", "energy_eV": -0.18, "lengths_Å": {"Si49–O81": 1.66, "Br73–H82": 1.43, "O81–H82": 2.01, "Si49–Br73": 4.96}, "stiff_vibrations_per_cm": [2480, 3669], "bonded_neighbours_Å": {"Si49": "O81 1.66, Si48 2.35, Si41 2.35, Si52 2.42", "Br73": "H82 1.43", "O81": "H83 0.97, Si49 1.66", "H82": "Br73 1.43"}, "hirshfeld_charges_e": {"Si49": 0.17, "Br73": -0.11, "O81": -0.27, "H82": 0.05}, "gap_eV": {"r²SCAN+rVV10": 1.49, "HSE06-D3(BJ)": 1.94}, "dipole_e_Å": -0.65}, {"state": "the surface after the step", "is": "a minimum", "lengths_Å": {"Si49–O81": 1.64}, "stiff_vibrations_per_cm": [3728], "bonded_neighbours_Å": {"Si49": "O81 1.64, Si48 2.35, Si41 2.36, Si52 2.42", "O81": "H83 0.97, Si49 1.64"}, "hirshfeld_charges_e": {"Si49": 0.17, "O81": -0.29}, "gap_eV": {"r²SCAN+rVV10": 1.49, "HSE06-D3(BJ)": 1.94}, "band_edges_from_the_vacuum_eV": {"r²SCAN+rVV10": {"highest_filled": -5.91, "lowest_empty": -4.41}, "HSE06-D3(BJ)": {"highest_filled": -6.23, "lowest_empty": -4.29}}, "dipole_e_Å": -0.46}, {"state": "the leaving gas", "is": "a molecule of HBr", "lengths_Å": {"Br73–H82": 1.42}, "stiff_vibrations_per_cm": [2651], "bonded_neighbours_Å": {"Br73": "H82 1.42", "H82": "Br73 1.42"}, "hirshfeld_charges_e": {"Br73": -0.09, "H82": 0.09}, "homo_lumo_gap_eV": {"r²SCAN+rVV10": 6.77, "HSE06-D3(BJ)": 7.3}}]}, "structures": {"about": "Positions in Å of the reacting groups and the atoms that hold them, with the vacuum along +z. The minima and saddles are r²SCAN+rVV10's. The slab is periodic in its plane, so two bonded atoms may be printed a cell apart.", "the path's start": "Si41 4.17 6.76 13.67; Si48 1.40 4.03 13.83; Si49 3.34 4.91 14.79; Si52 4.98 3.19 14.84; Br73 0.37 5.67 16.17; O81 3.18 5.27 16.51; H82 2.13 5.43 16.69; H83 3.59 4.59 17.10", "the saddle": "Si41 4.14 6.74 13.67; Si48 1.41 4.02 13.85; Si49 3.31 4.93 14.91; Si52 4.96 3.20 14.85; Br73 0.34 5.53 17.38; O81 3.24 5.33 16.53; H82 1.79 5.51 17.15; H83 3.79 4.76 17.11", "the path's end": "Si41 4.14 6.72 13.67; Si48 1.43 4.02 13.73; Si49 3.21 4.97 14.94; Si52 4.91 3.25 14.93; Br73 1.22 5.45 19.46; O81 2.79 5.42 16.48; H82 1.66 5.20 18.12; H83 3.39 6.06 16.90"}, "notes_on_the_results": {"doubts": ["The path's start lies 0.73 eV above the adsorbed complex. No path up to it was converged, so a higher saddle may lie there.", "At the path's start Si49–Br73 parted already. No saddle was located for that, and one may lie higher.", "At the saddle none of the step's own bonds is clearly forming or breaking: each is either well beyond a bond's length or little changed by the unstable mode, in which Br73 moves most. So it's either a very loose saddle or that of another motion on the way, such as a group's turning. Values that rest on it are this path's, and a better path may lie lower."]}, "run_times": ["search for the step's paths with the learned potential PET-MAD and D3(BJ), 2 runs (83 atoms): 2,414 to 2,490 s each on 16 vCPUs (AMD EPYC, Intel Xeon).", "starts for a second search with the learned potential PET-MAD and D3(BJ), 2 runs (83 atoms): 175 to 285 s each on 8 vCPUs (AMD EPYC, Intel Xeon).", "searches for saddles and their ends with a learned potential, and not DFT, 2 runs (83 atoms): 87 to 237 s each on one shared H100.", "single points on a second search's paths with the learned potential PET-MAD and D3(BJ), 2 runs (83 atoms): 66 to 131 s each on 4 vCPUs (Intel Xeon).", "search for the lowest product with the learned potential PET-MAD and D3(BJ) (83 atoms): 202 s on 16 vCPUs (AMD EPYC).", "first guesses at the step's saddles with the learned potential PET-MAD and D3(BJ) (83 atoms): 192 s on 16 vCPUs (Intel Xeon).", "relaxations with a learned potential, and not DFT (81 atoms): 7 s on one shared H100.", "checks of the proposed structures with the learned potential PET-MAD and D3(BJ) (83 atoms): 22 s on 8 vCPUs (AMD EPYC).", "single points of a molecule or a capped cluster in HSE06-D3(BJ), ωB97M-V, r²SCAN+rVV10, in a triple-zeta basis, in PySCF, 7 runs (2 to 17 atoms): 8 to 108 s each on 8 vCPUs (AMD EPYC).", "CCSD(T) of a molecule or a capped cluster in a triple-zeta basis, with MP2 in a quadruple-zeta one, in PySCF, 4 runs (2 to 15 atoms): 6 to 147 s each on 8 vCPUs (AMD EPYC).", "CCSD(T) of a molecule or a capped cluster in a triple-zeta basis, with MP2 in a quadruple-zeta one, in PySCF, 3 runs (17 atoms): 281 to 308 s each on 16 vCPUs (AMD EPYC)."]}